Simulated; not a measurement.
{"reaction": "Si(SiH3)(NMe2)3 → Si(NMe2)3 + SiH3", "what": "Loss of SiH3 from tris(dimethylamino)(silyl)silane as a radical, in the gas", "ligands": {"SiH3": "silyl", "NMe2": "dimethylamido"}, "about": "Each species is calculated as one uncharged molecule in vacuum, in its lowest form found, whatever its form in a real solid, liquid or vapour. Molecules are chosen to fill series, and some have never been made.", "series": ["Loss of SiH3 from M(SiH3)(NMe2)3 as a radical, in the gas", "Loss of X from Si(NMe2)3X as a radical, in the gas", "Loss of SiH3 from Si(SiH3)Z3 as a radical, in the gas"], "method": {"program": "The DFT code, in Gaussian basis sets, with all electrons and scalar relativity (X2C).", "structures": "Shapes, conformers and spins were searched with the learned potential OrbMol-v2. The lowest few of each spin were then relaxed in PBE0-D3(BJ), which also gave the harmonic vibrations. That used x2c-TZVPPall on C and H, and the energies' basis on other atoms.", "energies": "Single points on those structures, each with a search for lower electronic states, in x2c-TZVPPall (quadruple zeta from K on) with added diffuse functions, and with no counterpoise correction. Open shells are unrestricted, and so is a singlet where that lowers it. Each species has the spin that is lowest in ωB97M-V, which is the main method. ωB97M(2) is a double hybrid.", "CCSD(T)": "On restricted Hartree–Fock orbitals, in x2c-TZVPPall, plus MP2's change on going to x2c-QZVPPall with added diffuse functions. Hf to Hg instead have cc-pwCVTZ-PP and cc-pwCVQZ-PP, with core potentials. The valence is correlated, with any shells just under it, and the rest is frozen. It isn't extrapolated to a complete basis.", "thermal_terms": "An ideal gas at 1 bar, of rigid rotors with PBE0-D3(BJ)'s unscaled harmonic vibrations. The entropy of modes under about 100 cm⁻¹ is damped by Grimme's formula. Only one conformer counts, so entropies and free energies of floppy molecules are rough. All the methods share these terms, and the spin–orbit shift.", "charges_and_bond_orders": "Intrinsic charges and spin populations come from the DFT code's own form of intrinsic atomic orbitals, and bond orders are Wiberg–Mayer indices in similar orbitals.", "spin_orbit_coupling": "Only degenerate radicals' first-order lowering is counted, from their PBE0 orbitals, or for a free atom from the DFT code's built-in PBE atom."}, "check_against_measurements": "On 36 measured main-group bond enthalpies (nearly all to H, halogens or alkyls, and none of them to Ga or In), ωB97M-V is off by a mean of 10 kJ/mol (3.1%), and passes the marks that were set beforehand. Its changes between like molecules are 18% off, and 40 of the 40 clear ones have the right sign. The other methods' mean errors are PBE0-D3(BJ) 4.7% on 39, r²SCAN-D4 5.4% on 39, ωB97M(2) 3.3%, CCSD(T) 3.3% on 38. Cases that the two ωB97M functionals were probably fitted to don't count for those.", "check_of_the_search": "Of 139 random reactions that were searched again, with 2.5 times the effort and other random starts, 0 of 263 species and 2 of 32 saddles came out over 4 kJ/mol lower. The largest fall in a barrier was 41 kJ/mol (13%). The reaction enthalpies moved by a mean of 0.1 kJ/mol (0.04%). That leaves out 1 whose repeat hadn't ended.", "products_less_reactants": {"enthalpy_at_298_K_kJ_per_mol": {"ωB97M-V": 331.3, "PBE0-D3(BJ)": 313.5, "r²SCAN-D4": 295.9, "ωB97M(2)": 325.8, "CCSD(T)": 322.8}, "agreement": "The 5 values agree on its sign. They span 35 kJ/mol, or 11% of ωB97M-V's.", "its_parts_kJ_per_mol": {"ωB97M-V electronic energy": 340.6, "spin–orbit shift": 0.0, "PBE0-D3(BJ) zero-point energy": -12.5, "heating to 298 K": 3.1}, "PBE0-D3(BJ)_entropy_at_298_K_J_per_mol_K": 170, "ωB97M-V_Gibbs_energy_at_1_bar_kJ_per_mol": {"298 K": 280, "500 K": 245, "700 K": 211}, "D3(BJ)_dispersion's_part_of_PBE0's_value_kJ_per_mol": 17.7}, "the_broken_bond_in_PBE0-D3(BJ)": {"ligand": "SiH3", "distances_Å": {"Si–Si": 2.357}, "bond_order": 0.87, "relaxed_force_constant_N_per_m": 157, "ligand's_intrinsic_charge_e": -0.13, "electronic_energy_to_part_the_unrelaxed_fragments_kJ_per_mol": 328, "their_relaxation_afterwards_kJ_per_mol": {"the rest": -3, "the ligand": -3}}, "ceilings_on_the_rate": {"method": "A rough ceiling, as no path was searched: the equilibrium constant, times the rate at which the two products would rejoin if every collision of hard spheres 5 Å across did so, and at most kT/h. A barrier to rejoining, a change of spin or the need to line up makes the real rate lower, perhaps by powers of ten. It's the forward rate alone, in the high-pressure limit, so a small molecule at a reactor's pressure can be far slower, and a surface far faster. The rates aren't checked against measurements, and an error of 10 kJ/mol changes one 8-fold at 300 °C. The methods share their entropies, whose error can be tenfold too, and isn't in the spread.", "200 °C": {"log10_of_the_rate_per_s": {"ωB97M-V": -17.7, "PBE0-D3(BJ)": -15.8, "r²SCAN-D4": -13.8, "ωB97M(2)": -17.1, "CCSD(T)": -16.8}, "spread_across_methods_in_powers_of_ten": 3.9, "in_ωB97M-V": {"set_by": "the products' parting", "ΔH_kJ_per_mol": 330, "log10_of_the_prefactor_of_exp(−ΔH/RT)_per_s": 18.7}}, "300 °C": {"log10_of_the_rate_per_s": {"ωB97M-V": -11.4, "PBE0-D3(BJ)": -9.8, "r²SCAN-D4": -8.2, "ωB97M(2)": -10.9, "CCSD(T)": -10.6}, "spread_across_methods_in_powers_of_ten": 3.2, "in_ωB97M-V": {"set_by": "the products' parting", "ΔH_kJ_per_mol": 329, "log10_of_the_prefactor_of_exp(−ΔH/RT)_per_s": 18.6}}, "400 °C": {"log10_of_the_rate_per_s": {"ωB97M-V": -7.0, "PBE0-D3(BJ)": -5.6, "r²SCAN-D4": -4.2, "ωB97M(2)": -6.5, "CCSD(T)": -6.3}, "spread_across_methods_in_powers_of_ten": 2.7, "in_ωB97M-V": {"set_by": "the products' parting", "ΔH_kJ_per_mol": 327, "log10_of_the_prefactor_of_exp(−ΔH/RT)_per_s": 18.5}}}, "species": [{"species": "Si(SiH3)(NMe2)3", "name": "tris(dimethylamino)(silyl)silane", "formula": "C6H21N3Si2", "spin": "singlet", "starts_relaxed": {"by the learned potential": 32, "by DFT, until clearly higher": 2}, "in_PBE0-D3(BJ)": {"bonds_to_the_centre": [{"ligand": "SiH3", "count": 1, "distances_Å": {"Si–Si": 2.357}, "bond_order": 0.87, "relaxed_force_constant_N_per_m": 157, "ligand's_intrinsic_charge_e": -0.13}, {"ligand": "NMe2", "count": 3, "distances_Å": {"Si–N": 1.725}, "bond_order": 0.81, "relaxed_force_constant_N_per_m": 393, "ligand's_intrinsic_charge_e": -0.36}], "angles_degrees": {"N–Si–N": [106, 111, 113], "N–Si–Si": [108, 111]}, "centre's_charge_e": {"intrinsic": 1.18}, "dipole_moment_D": 1.56, "highest_filled_level_eV": -5.96, "orbital_gap_eV": 5.67, "zero_point_energy_kJ_per_mol": 718.0, "entropy_at_298_K_J_per_mol_K": 556, "strongest_harmonic_infrared_bands_[cm⁻¹,km/mol]": [[878, 202], [1017, 395], [2976, 344], [2983, 243], [3019, 274]], "atoms_Å": "Si 0.000 0.000 0.000; Si -0.940 2.045 -0.700; H -1.391 1.972 -2.120; H 0.092 3.118 -0.627; H -2.112 2.500 0.102; C 2.393 0.219 -1.357; N 1.201 -0.554 -1.107; C 0.922 -1.520 -2.137; H 3.282 -0.424 -1.389; H 2.343 0.757 -2.314; H 2.542 0.956 -0.566; H 1.739 -2.247 -2.222; H 0.009 -2.069 -1.904; H 0.795 -1.052 -3.124; C 0.235 1.068 2.521; N 0.824 0.262 1.484; C 1.988 -0.468 1.916; H 0.949 1.810 2.903; H -0.100 0.460 3.373; H -0.636 1.608 2.145; H 2.371 -1.083 1.102; H 1.761 -1.128 2.765; H 2.786 0.213 2.239; C -2.469 -1.124 -0.671; N -1.275 -1.146 0.130; C -1.087 -2.376 0.857; H -3.360 -1.284 -0.052; H -2.466 -1.899 -1.451; H -2.582 -0.160 -1.172; H -0.204 -2.309 1.494; H -1.950 -2.584 1.502; H -0.957 -3.241 0.191"}}, {"species": "Si(NMe2)3", "name": "tris(dimethylamido)silicon", "formula": "C6H18N3Si", "spin": "doublet", "⟨S²⟩_in_ωB97M-V": 0.752, "starts_relaxed": {"by the learned potential": 32, "by DFT, until clearly higher": 1}, "in_PBE0-D3(BJ)": {"bonds_to_the_centre": [{"ligand": "NMe2", "count": 3, "distances_Å": {"Si–N": 1.728}, "bond_order": 0.89, "relaxed_force_constant_N_per_m": 370, "ligand's_intrinsic_charge_e": -0.33}], "angles_degrees": {"N–Si–N": [108, 110]}, "centre's_charge_e": {"intrinsic": 1.02, "Bader": 2.32}, "centre's_intrinsic_spin_population": 0.68, "dipole_moment_D": 0.96, "highest_filled_level_eV": -4.45, "orbital_gap_eV": 3.3, "zero_point_energy_kJ_per_mol": 650.1, "entropy_at_298_K_J_per_mol_K": 510, "strongest_harmonic_infrared_bands_[cm⁻¹,km/mol]": [[1016, 439], [1243, 182], [1325, 171], [2982, 630], [3016, 274]], "atoms_Å": "Si 0.000 0.000 0.000; C -2.294 -1.256 -1.024; N -1.234 -1.208 -0.052; C -1.082 -2.426 0.703; H -3.261 -1.434 -0.537; H -2.355 -0.309 -1.560; H -2.146 -2.060 -1.758; H -0.238 -2.343 1.391; H -0.901 -3.293 0.054; H -1.980 -2.638 1.297; C 0.064 0.941 -2.590; N -0.280 1.191 -1.214; C -0.769 2.521 -0.964; H -0.813 1.019 -3.247; H 0.477 -0.064 -2.700; H 0.816 1.653 -2.955; H -0.973 2.652 0.098; H -1.700 2.715 -1.516; H -0.042 3.284 -1.272; C 1.098 1.516 2.009; N -0.021 0.727 1.562; C -1.047 0.552 2.556; H 1.855 1.578 1.225; H 1.572 1.080 2.899; H 0.791 2.539 2.265; H -0.662 0.051 3.454; H -1.862 -0.047 2.151; H -1.459 1.520 2.874"}}, {"species": "SiH3", "name": "silyl radical", "formula": "H3Si", "smiles": "[SiH3]", "spin": "doublet", "⟨S²⟩_in_ωB97M-V": 0.751}], "run_times": ["search over shapes, conformers and spins, with the learned potential OrbMol-v2, 3 runs (4 to 32 atoms): 11 to 135 s each on 4 vCPUs (AMD EPYC).", "PBE0-D3(BJ) relaxations and vibrations, in the DFT code, 2 runs (28 to 32 atoms): 95 to 206 s each on 16 vCPUs (AMD EPYC).", "single points in four functionals, with PBE0's charges and bond orders, in the DFT code, 2 runs (28 to 32 atoms): 55 to 168 s each on 16 vCPUs (AMD EPYC).", "PBE0-D3(BJ) relaxations and vibrations, in the DFT code (4 atoms): 9 s on 4 vCPUs (AMD EPYC).", "single points in four functionals, with PBE0's charges and bond orders, in the DFT code (4 atoms): 11 s on 4 vCPUs (AMD EPYC).", "CCSD(T) in a triple-zeta basis, and MP2 in a quadruple-zeta one, in the DFT code, 2 runs (28 to 32 atoms): 46 to 60 s each on one H200.", "CCSD(T) in a triple-zeta basis, and MP2 in a quadruple-zeta one, in the DFT code (4 atoms): 4 s on 4 vCPUs (AMD EPYC).", "PBE0-D3(BJ) single points of the two unrelaxed fragments, in the DFT code (28 atoms): 11 s on 8 vCPUs (AMD EPYC)."]}